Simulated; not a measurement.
{"formula": "CuGa2(SeO3)4", "space_group": "P2_1/c", "property": "magnetic ground state among collinear orders", "method": {"name": "r²SCAN+U+rVV10 (U = 3 eV on Cu)", "program": "dft", "known_error": "It can choose the wrong order, or give one to a crystal that really has none, and on three antiferromagnets of divalent Cu in our tests, r²SCAN with a U made the strongest coupling 1.3 to 1.9 times the measured one. Its competing phases and elements may have used any of our builds. Put on one zero, their energies agreed within 0.13 meV per atom in nine of ten, but about one magnetic run in fifty ended in another state."}, "notes": ["The moments are spins alone, and a site's is that within a sphere whose radius is about 0.4 of its atom's shortest bond.", "A label such as Cu1 counts that element's sites, in the structure's order.", "In our tests on ten oxides and oxychlorides of divalent Cu, the gap in r²SCAN with a U missed measured ones by 0.4 eV on average, and was from 1.0 too narrow to 0.4 too wide."], "caution": "Some of these results are doubtful; see the notes after them.", "values": {"magnetic_order": "antiferromagnetic", "kind_of_order_is_decided_in_this_method": false, "net_moment_μB_per_formula_unit": 0.0, "site_moments_μB": {"Cu1": [0.73, -0.73], "Cu2": [0.72, -0.72], "O1": [0.05, -0.05], "O4": [0.06, -0.06], "O9": [0.06, -0.06], "O12": [0.05, -0.05]}, "list_of_orders": [{"order": "the ground state's order (spins opposed in none of the Cu1–Cu1 pairs at 4.56 Å, all at 7.75 Å, all of the Cu2–Cu2 pairs at 7.75 Å and all of the Cu1–Cu2 pairs at 8.39 Å)", "energy_meV_per_magnetic_atom": -0.3}, {"order": "spins opposed in none of the Cu1–Cu1 pairs at 4.56 Å, all at 7.75 Å, all of the Cu2–Cu2 pairs at 7.75 Å and half of the Cu1–Cu2 pairs at 8.39 Å", "energy_meV_per_magnetic_atom": -0.3}, {"order": "spins opposed in none of the Cu1–Cu1 pairs at 4.56 Å, all at 7.75 Å, all of the Cu2–Cu2 pairs at 7.75 Å and none of the Cu1–Cu2 pairs at 8.39 Å", "energy_meV_per_magnetic_atom": -0.2}, {"order": "spins opposed in all of the Cu1–Cu1 pairs at 4.56 Å, half at 7.75 Å, half of the Cu2–Cu2 pairs at 7.75 Å and all of the Cu1–Cu2 pairs at 8.39 Å", "energy_meV_per_magnetic_atom": -0.2}, {"order": "parallel spins", "energy_meV_per_magnetic_atom": 0}]}, "structure": {"cell": {"a": 16.79, "b": 4.558, "c": 14.825, "beta": 115.59}, "sites": [["Cu", "2a", 0, 0, 0], ["Cu", "2b", 0.5, 0, 0], ["Ga", "4e", 0.0799, 0.0798, 0.7282], ["Ga", "4e", 0.4178, 0.6023, 0.1508], ["Se", "4e", 0.1084, 0.6063, 0.903], ["Se", "4e", 0.1812, 0.5632, 0.6605], ["Se", "4e", 0.3181, 0.0913, 0.9843], ["Se", "4e", 0.393, 0.1307, 0.2986], ["O", "4e", 0.0116, 0.7536, 0.8987], ["O", "4e", 0.0424, 0.1102, 0.3014], ["O", "4e", 0.094, 0.7121, 0.1432], ["O", "4e", 0.1271, 0.1006, 0.0475], ["O", "4e", 0.1449, 0.6309, 0.3506], ["O", "4e", 0.1798, 0.1907, 0.2449], ["O", "4e", 0.3164, 0.6783, 0.5643], ["O", "4e", 0.3535, 0.1046, 0.7111], ["O", "4e", 0.3704, 0.5728, 0.422], ["O", "4e", 0.4079, 0.2008, 0.557], ["O", "4e", 0.4562, 0.5834, 0.757], ["O", "4e", 0.4914, 0.2265, 0.887]], "relaxed_in": "r²SCAN+U+rVV10 (U = 3 eV on Cu)", "starting_structure": "a calculated one from the Materials Project"}, "ground_state": {"method": "r²SCAN+U+rVV10", "program": "dft", "energy_above_hull_meV_per_atom": 0}, "notes_on_the_results": {"notes": ["By their coarse meshes of k-points, the list's energies can be several meV off.", "The lowest orders that were compared lie within 1 meV per magnetic atom of each other, so in this method the crystal would order only below about 10 K, if at all, unless other pairs of spins couple more strongly.", "The magnetic order is undecided, since the lowest states are too close to rank with confidence. One of them has a net moment of 0.5 μB per formula unit, and the values are for another. Spins are parallel out to 4.56 Å, and opposed in all of the Cu1–Cu1 pairs at 7.75 Å and in all of the Cu2–Cu2 pairs at 7.75 Å. The spins form alternating (1 0 −1) layers, 6.6 Å apart.", "This is the lowest state found from 17 collinear starts. The list's distances and energies, per Cu, are from rougher runs with fewer k-points, on the structure relaxed from parallel spins. With the full k-points, and relaxed only where that promised a gain, this state lies 0.3 meV per Cu below parallel spins. Relaxing this order promised next to no gain, so its structure is the one to which the parallel start relaxed. The gap depends on the order: in r²SCAN+U+rVV10 and on the same k-points, another state, with a net moment of 0.5 μB per formula unit, has a gap that is 0.07 eV narrower. In the rougher runs, an opposed order at −0.3 meV per Cu has a gap in r²SCAN+U+rVV10 that is 0.17 eV wider than parallel spins'. The list leaves out further states, from −0.2 up.", "The electrons with a U may settle in several states, and this is the lowest that a search found in this cell."]}}